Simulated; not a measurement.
{"formula": "RbLiI2Br6", "space_group": "P1", "property": "Bader charges", "method": {"name": "r²SCAN+rVV10, with Bader's analysis of the density", "program": "our DFT code", "known_error": "In our tests on over 100 crystals, our DFT code's and VASP's mean charges of an element differed by 0.01 e in the median, and by about 0.3 e at most, in perchlorates, where our DFT code's match a calculation with all the electrons."}, "notes": ["Sites are numbered by element in the order of the structure's list, and are given only where an element's atoms differ by 0.05 e or more.", "A Bader charge is not an oxidation state: in a salt it's usually smaller, and in an alloy it also counts how the atoms share the space.", "Our own script averages the atoms' charges, and gives any maximum of the density on a bond between two like atoms of a non-metal or metalloid to those atoms.", "Electrons between the atoms, as in an electride, count as an atom's unless the density has a maximum there.", "The values leave out spin–orbit coupling.", "The remaining notes are on the crystal's structure and ground state.", "Without a U, r²SCAN+rVV10 can turn an insulating oxide or halide with moments into a metal.", "r²SCAN+rVV10 can give a metal moments that are too large, or that the real one lacks, and can choose the wrong order."], "caution": "The crystal's structure or ground state is in some doubt; see the notes after the results.", "structure": {"cell": {"a": 6.065, "b": 8.065, "c": 8.389, "alpha": 68.23, "beta": 81.04, "gamma": 67.68}, "sites": [["Rb", "1a", 0, 0, 0], ["Li", "1a", 0.5671, 0.4348, 0.4785], ["I", "1a", 0.3379, 0.2167, 0.2687], ["I", "1a", 0.6544, 0.7936, 0.7151], ["Br", "1a", 0.1614, 0.7833, 0.7053], ["Br", "1a", 0.1857, 0.559, 0.3091], ["Br", "1a", 0.5164, 0.8716, 0.2335], ["Br", "1a", 0.4805, 0.1423, 0.7458], ["Br", "1a", 0.8148, 0.4433, 0.6955], ["Br", "1a", 0.8249, 0.2379, 0.284]], "relaxed_in": "r²SCAN+rVV10", "starting_structure": "a calculated one from the Alexandria database"}, "values": {"mean_charges_e": {"Rb": 0.86, "Li": 0.91, "I": 0.51, "Br": -0.47}, "charges_of_unlike_sites_e": {"Br1": -0.41, "Br2": -0.48, "Br3": -0.46, "Br4": -0.48, "Br5": -0.48, "Br6": -0.49}, "mean_basin_volumes_Å3": {"Rb": 28.2, "Li": 4.2, "I": 35.7, "Br": 39.5}}, "ground_state": {"method": "r²SCAN+rVV10", "program": "our DFT code", "energy_above_hull_meV_per_atom": 81, "magnetic_order": "ferromagnetic", "kind_of_order_is_decided_in_this_method": false}, "notes_on_the_results": {"notes": ["The basins leave out 3% of the cell, where the density is under 0.001 electrons per bohr³.", "The remaining notes are on the crystal's structure and ground state.", "The crystal's relaxation moved far from the starting structure.", "The magnetic order is undecided, since no order with opposed spins was tried."]}, "run_times": {"this_property": ["Our DFT code, r²SCAN+rVV10 single point with Bader charges (10 atoms, 280 k-points, spin-polarised): 3.0 min on 16 vCPUs (Intel Xeon)."]}}